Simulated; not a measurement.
{"formula": "Ca2P2S6", "space_group": "P2_1/c", "property": "surface energy and band edges", "of": {"face": "(0 1 0)", "termination": "half a plane of S, with half a plane of S at 0.83 Å and CaP at 1.41 Å beneath it as cut"}, "method": {"name": "r²SCAN on a slab, with HSE06 for the band edges that are marked so", "program": "dft", "known_error": "In our tests on ten faces, ionisation energies were on average 0.4 eV off in HSE06 and 0.8 in r²SCAN, and up to 1.1 and 1.7 too low (MgO), and seven faces' affinities 0.3 and 0.4 eV off on average, and up to 0.9 and 1.2; the surface energy is untested."}, "notes": ["The band edges are the crystal's own, and leave out the face's states in the gap.", "The cut isn't flat, but goes round some atoms.", "The cut breaks 13.2 Ca–S (2.94 to 3.20 Å) bonds per nm², for the two new faces together.", "The slab is bare and stoichiometric. A learned potential (PET-OMat) chose its cut and starting positions, from which r²SCAN relaxed it, with its middle held. A reconstruction may have been missed.", "The remaining notes are on the crystal's structure and ground state.", "The gap in r²SCAN is typically 20 to 30% too narrow, by our tests."], "structure": {"cell": {"a": 6.575, "b": 7.316, "c": 11.135, "beta": 124.07}, "sites": [["Ca", "4e", 0.2134, 0.1193, 0.2525], ["P", "4e", 0.1351, 0.6087, 0.0659], ["S", "4e", 0.0797, 0.1937, 0.9324], ["S", "4e", 0.2748, 0.6933, 0.9531], ["S", "4e", 0.3832, 0.0067, 0.7592]], "relaxed_in": "r²SCAN", "starting_structure": "a calculated one from the Materials Project", "slab": {"atoms": 60, "thickness_A": 21.9, "surface_cell": {"a": 6.58, "b": 9.23, "gamma": 92.1}}}, "values": {"surface_energy_J_per_m2": 0.34, "ionisation_energy_eV": 6.61, "electron_affinity_eV": 3.09, "ionisation_energy_hse06_eV": 7.03, "electron_affinity_hse06_eV": 2.8, "gap_at_face_eV": 3.3, "filled_surface_states_above_valence_top_eV": 0.22, "tensile_surface_stress_averaged_over_directions_N_per_m": 0.0, "outer_atoms_move_out_from_slab_middle_A": {"S": -0.04}}, "ground_state": {"method": "r²SCAN", "program": "dft", "energy_above_hull_meV_per_atom": 0, "magnetic_order": "none"}, "run_times": {"this_property": ["The learned potential PET-OMat, first guess at the structure, which DFT may not use (20 atoms): 8 s on 4 vCPUs (Intel Xeon).", "The learned potential PET-OMat, screening and relaxations of candidate slabs, 4 runs: from 62 s (at most 128 atoms, 1 face) to 5.0 min (at most 128 atoms, 14 faces) on 16 vCPUs, summing to 12 min.", "r²SCAN relaxation in a fixed cell, 6 runs (6 k-points, cell with vacuum): from 25 s (40 atoms, 5 steps) to 33 s (60 atoms, 5 steps) on 16 vCPUs (AMD EPYC), summing to 2.9 min.", "r²SCAN single point, 7 runs (cell with vacuum): from 11 s (40 atoms, 4 k-points) to 37 s (60 atoms, 12 k-points) on 16 vCPUs (AMD EPYC), summing to 2.6 min.", "r²SCAN single point, 5 runs: from 13 s (20 atoms, 30 k-points) to 48 s (40 atoms, 4 k-points, cell with vacuum) on 4 vCPUs (AMD EPYC), summing to 2.3 min.", "r²SCAN single point with band energies, 3 runs (60 atoms, cell with vacuum): from 55 s (6 k-points, bands at 14 k-points) to 85 s (12 k-points, bands at 17 k-points) on 16 vCPUs (AMD EPYC), summing to 3.3 min.", "r²SCAN single point with band energies, 2 runs (20 atoms, bands at 1 k-point): 10 s (12 k-points) and 13 s (24 k-points) on 4 vCPUs (AMD EPYC).", "HSE06 single point with band energies (20 atoms, 12 k-points, bands at 3 k-points): 24 s on 16 vCPUs (Intel Xeon).", "HSE06 single point, 3 runs (40 atoms, 4 k-points, cell with vacuum): 6.6 to 13 min each on 16 vCPUs (AMD EPYC), summing to 31 min.", "Together these used 14 vCPU-hours.", "These runs were for 3 cuts of its faces together."]}}